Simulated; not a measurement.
{"formula": "Na2SrMg(PO4)2", "space_group": "P2_1/c", "property": "orbital make-up of the electronic states", "method": {"name": "r²SCAN, with Löwdin's projections of the states", "program": "our DFT code", "known_error": "In our tests on 61 crystals, our DFT code and VASP agreed within 0.05 eV on a centre and 1 point on a share nine times in ten, but another choice of orbitals often changes a share by 10 to 60% of itself, and typically moves a centre by 0.1 eV, or by 0.3 for an early metal's d and 0.7 for a metal's p."}, "notes": ["Our DFT code projects the states on free atoms' orbitals, made orthogonal by Löwdin's method, and our own script averages over energy, so counts and shares are approximate.", "A shell's centre is the mean energy of the middle 80% of its filled states, over all its element's atoms, and its marks are the means around their 10% and 90% points. Its count includes its share of the bonds, so a formally empty shell has one too.", "What a shell has below the lowest energy that is counted, as in the 2s bands of N, O and F, is left out, so its count can be short.", "Energies are from the valence-band top, and states are counted down to −12 eV. A shell may have gaps between its marks, so its centre is a mean and needn't be a level. Weight in a distant band can pull a mark far out, and the centre too.", "The shares of the highest filled and the lowest empty state are means over any states that are degenerate with them. Those within 0.3 eV can differ, since a flatter band nearby can outweigh that state.", "The empty d shell of Sr is projected on for the shares, and not for the counts.", "The d shell of Sr is wide enough to take in part of the neighbours' states, so its weight in the filled states can be too high.", "The remaining notes are on the crystal's structure and ground state.", "The gap in r²SCAN is typically 20 to 30% too narrow, by our tests."], "caution": "Some of these results are doubtful; see the notes after them.", "structure": {"cell": {"a": 13.449, "b": 5.253, "c": 9.163, "beta": 90}, "sites": [["Na", "4e", 0.0884, 0.0115, 0.6546], ["Na", "4e", 0.4117, 0.514, 0.8231], ["Sr", "4e", 0.2503, 0.0413, 0.9684], ["Mg", "2a", 0, 0, 0], ["Mg", "2b", 0.5, 0, 0], ["P", "4e", 0.133, 0.522, 0.8223], ["P", "4e", 0.3673, 0.5101, 0.1557], ["O", "4e", 0.0805, 0.2008, 0.4023], ["O", "4e", 0.0879, 0.7268, 0.3791], ["O", "4e", 0.111, 0.503, 0.6572], ["O", "4e", 0.244, 0.5163, 0.8541], ["O", "4e", 0.2569, 0.0379, 0.6795], ["O", "4e", 0.3877, 0.7276, 0.5855], ["O", "4e", 0.4119, 0.1985, 0.5565], ["O", "4e", 0.4216, 0.5026, 0.305]], "relaxed_in": "r²SCAN", "starting_structure": "a calculated one from the Materials Project"}, "values": {"filled_shells": {"P 3p": {"electrons_per_atom": 1.0, "centre_eV": -4.8, "lower_mark_eV": -5.7, "upper_mark_eV": -2.8}, "O 2p": {"electrons_per_atom": 5.2, "centre_eV": -2.49, "lower_mark_eV": -5.7, "upper_mark_eV": -0.4}}, "shares_within_0.3_eV_of_the_valence_band_top_percent": {"O 2p": 98, "Sr 4d": 1, "the rest": 1}, "shares_within_0.3_eV_of_the_conduction_band_bottom_percent": {"Sr 4d": 2, "O 2p": 2, "the rest": 95}, "shares_of_the_highest_filled_state_percent": {"O 2p": 98, "Sr 4d": 1, "the rest": 1}, "shares_of_the_lowest_empty_state_percent": {"Sr 4d": 2, "the rest": 97}}, "ground_state": {"method": "r²SCAN", "program": "our DFT code", "energy_above_hull_meV_per_atom": 0, "magnetic_order": "none"}, "notes_on_the_results": {"notes": ["The rest of the states lies in shells that aren't named, such as most elements' outer s, or in no orbital, as between the atoms. At the conduction-band bottom it is so large that the named shells are a poor description. Most metals' empty p shells aren't projected on, so their neighbours' counts and shares take in part of that weight."]}, "run_times": {"this_property": ["Our DFT code, r²SCAN single point with density of states, 2 runs (56 atoms, 45 k-points, 330-point k-mesh for the density of states): 3.7 to 5.6 min each on 16 vCPUs (Intel Xeon).", "Of these, the runs added for the analysis of the shells (methods run: r²SCAN) used 89 vCPU-minutes.", "Of these, the runs added for the analysis of the band edges (methods run: r²SCAN) used 59 vCPU-minutes.", "A calculation may also rest on runs that weren't added for it."]}}